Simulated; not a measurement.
{"formula": "Zr4SnGe", "space_group": "P4/mcc", "property": "optical response and colour of a metal", "method": {"name": "r²SCAN", "program": "dft", "known_error": "In our tests on 21 metals, its reflectance near 633 nm missed the measured one by 4 percentage points in the median, but by 19 to 28 in copper, TiN and AuAl₂, and in an earlier test by 38 in VN."}, "notes": ["The spectrum is that of independent particles, without local fields or spin–orbit coupling. The free electrons' damping isn't calculated, but taken as 0.1 eV. The transitions between bands are smeared by 0.1 eV, and their lifetimes, which would smooth peaks and dips, are left out.", "A reflectance is a flat surface's at normal incidence, and the colour is that of its mirror reflection in daylight. They and ε are means over polarisations. The film is free-standing and has that mean ε, and the sunlight is AM1.5G. The sphere is far smaller than the wavelength, and a value for a range is a mean over photon energy.", "The lowest plasmon is taken as the first energy at which ε₁ rises through zero with an ε₂ under 2, or under 5 if that zero is sharp. The strongest peak of energy loss can lie far higher. Over 8 eV ε₁ often grazes zero, so the plasmon can be many eV wide, and another zero could have counted. Its energy hasn't been tested against measurement."], "structure": {"cell": {"a": 6.797, "c": 5.577}, "sites": [["Zr", "8m", 0.1625, 0.3562, 0], ["Sn", "2a", 0, 0, 0.25], ["Ge", "2c", 0.5, 0.5, 0.25]], "relaxed_in": "r²SCAN", "starting_structure": "a calculated one from the Alexandria database"}, "values": {"unscreened_plasma_energy_of_free_electrons_eV": 3.19, "least_unscreened_plasma_energy_over_polarisations_eV": 2.51, "polarisation_of_plasmon_and_onset": "along c", "lowest_plasmon_eV": 16.52, "interband_onset_eV": null, "reflectance_percent": {"450 nm": 48, "550 nm": 48, "633 nm": 51, "650 nm": 52}, "permittivity_at_633_nm": {"ε1": 3.3, "ε2": 18}, "interband_ε2": {"0.5 eV": 39, "0.75 eV": 34, "1 eV": 33, "1.25 eV": 26, "1.5 eV": 20, "2 eV": 18, "3 eV": 13, "5 eV": 11}, "colour_CIELAB": {"L*": 75, "a*": 2, "b*": 1, "C*": 2}, "sunlight_absorbed_by_an_opaque_piece_percent": 46, "daylight_through_a_10_nm_film_percent": 26, "width_of_hyperbolic_range_eV": 0.0, "absorption_of_a_small_sphere_in_water_um2_per_um3": {"400 to 700 nm": 15, "700 to 1350 nm": 5.2}, "mean_interband_ε2_from_800_to_2500_nm": 30}, "ground_state": {"method": "r²SCAN", "program": "dft", "energy_above_hull_meV_per_atom": 56, "magnetic_order": "none"}, "notes_on_the_results": {"notes": ["The free electrons' plasma energy is 3.19 eV (2.5 across c and 4.2 along c). The plasmon is given for light polarised along c, where the crystal conducts best. That polarisation's ε₁ first rises through zero at 2.22 eV, but with an ε₂ of 12 that is too damped to count as a plasmon. The lowest zero that is sharp, or has little loss, is the plasmon at 16.52 eV.", "Up to 8 eV, the mean ε₂ of the transitions between bands has a local peak of 12 at 5.7 eV. For light polarised along c, the ε₂ of the transitions between bands is already over 1 at 0.3 eV, the lowest energy that is looked at, so no onset is given. A clear window, in which it stays under 1 just above the plasmon, is looked for only where the plasmon lies under 5 eV.", "At 633 nm, by axis, ε is 6.7 + 21i across c and −3.7 + 13i along c. Depending on the polarisation, it reflects 50% across c and 53% along c, a contrast of 3 points.", "The absorption of a small sphere of it in water has no strong, clear peak between 0.5 and 5 eV, but rises to 39 μm² per μm³ by 5 eV. The sphere's plasmon needs ε₁ near −3.5 and a small ε₂.", "From 0.43 eV to 2.21 eV, ε₁ is negative for one polarisation and positive for another, and that is the widest of several such stretches. But to count as hyperbolic it has to be larger in size than ε₂ in both, and no such range is 0.05 eV wide. Within that stretch it comes nearest at 1.21 eV, where ε is 9.7 + 25i across c and −19 + 31i along c."]}, "run_times": {"this_property": ["r²SCAN single point with independent-particle optics (12 atoms, 250 k-points, 192 bands, k·p interpolation between the k-points): 2.0 min on 4 vCPUs (AMD EPYC)."]}}